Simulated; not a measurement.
{"formula": "K3PaF8", "space_group": "I4/mmm", "property": "relaxed structure and formation energy", "method": {"name": "r²SCAN", "program": "dft", "known_error": "On compounds of Pa to Cm in our tests, with or without rVV10, it missed over 50 measured formation enthalpies by 0.07 to 0.08 eV per atom and 147 volumes by 2.2% on average. Its competing phases and elements may have used any of our builds. Put on one zero, their energies agreed within 0.13 meV per atom in nine of ten, but about one magnetic run in fifty ended in another state."}, "notes": ["A learned potential took the relaxation's first steps, and DFT finished it. No distortion of lower symmetry was looked for, except any that an order of spins or orbitals brings, so the crystal may be unstable against one.", "The values with spin–orbit coupling rest on a further run, with no atom moved. All the others leave it out. With Pa to Cm we haven't tested the coupling's effect on the formation energy against measurement, and it can differ much between functionals and between programs.", "The hull is built from a list of measured and predicted phases of these elements, in the same method. Most of those were relaxed by a learned potential and then loosely by DFT, which in a few left the potential's cell as it was.", "In our tests the cohesive energies of Th to Cm missed by up to 1 eV per atom.", "A label such as K1 counts that element's sites, in the structure's order.", "The formation energy is relative to bcc K, tetragonal Pa and F₂ molecules.", "Our list of phases has no other structure of this formula, so none was compared.", "Few compounds of Pa have been made, so a missing competing phase is likelier than usual.", "Protactinium has no stable isotope, so this crystal is radioactive.", "Where empty 5f levels set the gap, that in r²SCAN can be far narrower than a hybrid functional's, and we haven't tested it against measurement.", "With spin–orbit coupling a gap in r²SCAN is usually too narrow, so it needn't be nearer the real one than the gap without."], "structure": {"cell": {"a": 5.924, "c": 11.754}, "sites": [["K", "2a", 0, 0, 0], ["K", "4d", 0, 0.5, 0.25], ["Pa", "2b", 0, 0, 0.5], ["F", "16m", 0.2157, 0.2157, 0.3911]], "relaxed_in": "r²SCAN", "before_relaxation": {"source": "a calculated one from the Alexandria database", "space_group": "I4/mmm", "cell": {"a": 6.019, "c": 11.913}, "sites": [["K", "2a", 0, 0, 0], ["K", "4d", 0, 0.5, 0.25], ["Pa", "2b", 0, 0, 0.5], ["F", "16m", 0.2139, 0.2139, 0.3917]]}}, "values": {"formation_energy_eV_per_atom": -3.665, "energy_above_hull_meV_per_atom": 0, "cohesive_energy_eV_per_atom": 5.0, "band_gap_eV": 5.06, "gap_is_direct": false, "least_direct_gap_eV": 5.07, "density_g_per_cm3": 4.03, "volume_Å3_per_atom": 17.19, "magnetic_order": "none", "formation_energy_with_spin_orbit_eV_per_atom": -3.675, "band_gap_with_spin_orbit_eV": 4.83, "least_direct_gap_with_spin_orbit_eV": 4.83, "dimensions_of_bonding": 3, "is_polar": false, "nearest_neighbours_Å": {"Pa–F": 2.22, "K–F": 2.69}, "neighbours": {"K1": "8 F at 2.70 Å [distorted KF₈ cube]", "K2": "8 F at 2.69 Å [distorted KF₈ cube]", "Pa": "8 F at 2.22 Å [PaF₈ cube]", "F": "1 Pa at 2.22 Å and 3 K (2 at 2.69 and 1 at 2.70 Å)"}, "lowest_mixture_of_other_formulas": [{"formula": "K2PaF7", "space_group": "C2/c", "share_of_atoms": 0.833, "formation_energy_eV_per_atom": -3.767, "structure_is_from": "the Materials Project"}, {"formula": "KF", "space_group": "Fm-3m", "share_of_atoms": 0.167, "formation_energy_eV_per_atom": -2.929, "structure_is_from": "the Materials Project"}], "energy_above_that_mixture_meV_per_atom": -38}, "notes_on_the_results": {"notes": ["The relaxed crystal is itself among the listed phases, one built by analogy with a form of Na₃PaF₈.", "No moments survive from a start with parallel spins.", "The band gap is indirect, from the zone-boundary point k = (0, 0, 1) to Γ. The least direct gap lies at the zone-boundary point k = (0, 0, 1). Here k is in the reciprocal axes of the conventional cell."]}, "run_times": {"relaxation_and_ground_state": ["The learned potential PET-MAD, first guess at the structure, which DFT may not use (12 atoms): 10 s on 4 vCPUs (Intel Xeon).", "r²SCAN single point, 3 runs (12 atoms): from 11 s (32 k-points) to 13 s (200 k-points) on 4 vCPUs (Intel Xeon), summing to 37 s.", "r²SCAN relaxation (12 atoms, 75 k-points, 5 steps): 12 s on 4 vCPUs (Intel Xeon).", "r²SCAN single point with band energies, 2 runs (12 atoms, 75 k-points): 12 s (bands at 29 k-points) and 18 s (bands at 49 k-points) on 4 vCPUs (Intel Xeon).", "r²SCAN+SOC single point with band energies (12 atoms, 32 k-points, bands at 8 k-points): 25 s on 4 vCPUs (Intel Xeon).", "r²SCAN+SOC single point with band energies (12 atoms, 32 k-points, with a search for the band edges over many further k-points): 9 s on 16 vCPUs (AMD EPYC).", "Together these used 10 vCPU-minutes."]}}